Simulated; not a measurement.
{"kind": "a ferroelectric domain wall's energy and its barrier to moving", "material": "Hf₀.₅Zr₀.₅O₂ (ordered, in planes that alternate along a)", "phase": "the polar orthorhombic phase (Pca2₁), with its long axis a, its polar and spacer layers of oxygen stacked along b, and its polar axis c. Its non-polar parent is taken as the cubic fluorite", "condition": "on its own relaxed lattice", "wall": "head-to-tail 90° wall on (011), a twin that exchanges b and c, by the operation (−a,c,b)", "domains": "B is A under the operation (−a,c,b) about a cation's site of the cubic fluorite. The tetragonal pattern is the oxygen columns' alternating shift along a.", "route": "As the wall moves, each oxygen stays within its own tetrahedron of cations.", "method": "Plane-wave PAW DFT at 0 K, with no applied field and no zero-point energy, in our DFT code, whose builds are named with the runs below. The main method is r²SCAN+rVV10, on whose forces the structures were relaxed. The periodic cell has 180 sites and two walls, and is 54 Å long. Its first two vectors are the single domain's, and its third was free. The two domains were joined at a plane and relaxed, from 1 start. The learned potential PET-MAD then relaxed 15 shaken or shifted copies of one wall, and DFT tried 1 of the other forms that it found. The step is a climbing elastic band of 9 images, on which one wall moves by 3.57 Å to its next like place, everywhere at once. PET-MAD relaxed 6 starting paths, and DFT 2 of them, with steps that the potential proposed. For those starts and steps, a rough term for long-range electric fields was added to the potential. All that was done again in r²SCAN and PBEsol, each from its own relaxed crystal. The values in LDA and HSE06 are single points on the main method's structures, stretched to each one's own lattice, which tend to agree better than separate relaxations would. Our DFT code's energies are on a 3×4×1 k-mesh through Γ, where the relaxations had it shifted, at a cutoff of 540 eV (510 in HSE06). Its search for lower electronic states was on for each of those points, which were closed shells, without spin. A real wall moves far more easily, by small nuclei and with the help of heat.", "numerical_checks": "In a few early wurtzites and PbTiO₃, VASP's wall energies and barriers on the same structures lay within 3% of these. In 19 walls a search three times as wide changed no energy by over 0.1%, and lowered no barrier by over 3.4 mJ/m² (7%). In short cells of 17 wurtzites and PbTiO₃ the RPA's wall energies lay 3 to 14% over r²SCAN's, and its barriers within 9%. In AgI, CuI and CuBr its energies were 25 to 290% higher, and its barriers up to 41%. In nine fluorites its energies lay within 3%, but for the Pbca wall's, which were about 10 mJ/m² (35 to 71%) lower, and its barriers were up to 54% higher. In longer cells GaN's values moved by under 1%, and the energy and barrier of PbTiO₃'s 90° wall by 1.5 and 11%.", "series": ["Domain walls in Hf₀.₅Zr₀.₅O₂ (ordered, in planes that alternate along a), on its own relaxed lattice, changing the wall", "The head-to-tail 90° wall on (011), a twin that exchanges b and c, by the operation (−a,c,b), moving so that each oxygen stays within its own tetrahedron of cations, in crystals of the fluorite family on their own lattices, changing the crystal"], "lab_check": "No measured wall energy, barrier or binding energy was found for HfO₂ or ZrO₂, so these values are unchecked. Of the first twelve 180° walls calculated in Hf₀.₅Zr₀.₅O₂, the main method's lowest is the one that is locally Pbca, which is the one that has been imaged (PMC8814215). That is a weak test, since earlier calculations agree. A preprint's line scans find more La at two of HfO₂'s walls than in the domains (arXiv:2603.15041), and our mark, set beforehand, was that La paired with a vacancy binds by over 0.05 eV at more than half of the walls. It does so at four of the six that were calculated, one of them by only 0.07 eV, and the other two give no binding, since the vacancy hops. That too is weak, as it tests only a sign, and our rule for telling a hop was settled after those runs.", "wall_energy_mJ_per_m2": {"r²SCAN+rVV10": 567.5, "r²SCAN": 546.9, "PBEsol": 525.1, "LDA": 549.7, "HSE06": 539.4}, "energy_of_the_higher_form_that_the_plain_join_relaxed_to_mJ_per_m2": {"r²SCAN+rVV10": 584.9, "LDA": 561.6, "HSE06": 559.2}, "barrier_to_one_step_mJ_per_m2": {"r²SCAN+rVV10": 140.9, "r²SCAN": 136.0, "PBEsol": 130.5, "LDA": 134.1, "HSE06": 122.7}, "agreement": "The methods agree on the sign of the wall's energy, and span 7% of the largest value. The methods agree on the sign of the barrier, and span 13% of the largest value.", "frame": "The wall lies in the xy plane, with the domain A above it and B below, and a step moves it upwards, so that B grows. From the non-polar parent, A's cations are shifted against its anions towards +x, and B's towards −x, and at a 90° wall both towards +z as well. A row is a line of atoms along x.", "in_r²SCAN+rVV10": {"single_domain": {"lattice_Å": {"a": 5.251, "b": 5.039, "c": 5.063}, "change_of_polarisation_as_the_wall_passes_by_Berry_phases_µC_per_cm2": 76.5}, "expansion_across_the_wall_pm": 7, "offset_of_A's_cation_lattice_from_B's_along_x_and_y_pm": [33, -10], "rows_across_the_wall": {"columns": "element, height above the wall (Å), shift along x (Å) from the middle of its four cations in the cubic parent", "rows": ["O -7.4 0.007", "O -7.4 0.406", "O -5.6 0.009", "O -5.6 0.399", "O -3.8 -0.004", "O -3.8 0.421", "O -2.0 -0.035", "O -2.0 0.311", "O -0.2 -0.258", "O -0.2 0.083", "O 1.5 -0.297", "O 1.5 -0.007", "O 3.3 -0.328", "O 3.3 -0.012", "O 5.1 -0.356", "O 5.1 -0.005", "O 6.9 -0.391", "O 6.9 -0.006", "O 8.7 -0.386", "O 8.7 -0.006"]}, "bonds_and_charges": {"about": "An ion's neighbours are the counter-ions within 1.27 times the mean of its three shortest bonds.", "in_a_domain": {"Hf": {"ions_by_number_of_neighbours": {"7": 2}, "shortest_mean_longest_bond_Å": [2.029, 2.144, 2.23], "least_and_most_Bader_charge": [2.73, 2.73]}, "O": {"least_and_most_Bader_charge": [-1.36, -1.34]}, "Zr": {"ions_by_number_of_neighbours": {"7": 2}, "shortest_mean_longest_bond_Å": [2.036, 2.159, 2.252], "least_and_most_Bader_charge": [2.69, 2.69]}}, "within_2.9_Å_of_the_wall": {"Zr": {"ions_by_number_of_neighbours": {"7": 3, "8": 1}, "shortest_mean_longest_bond_Å": [2.008, 2.184, 2.432], "least_and_most_Bader_charge": [2.68, 2.71]}, "O": {"least_and_most_Bader_charge": [-1.4, -1.31]}, "Hf": {"ions_by_number_of_neighbours": {"7": 2}, "shortest_mean_longest_bond_Å": [2.009, 2.144, 2.291], "least_and_most_Bader_charge": [2.73, 2.73]}}, "the_same_at_the_top_of_the_step": {"Hf": {"ions_by_number_of_neighbours": {"7": 3, "8": 1}, "shortest_mean_longest_bond_Å": [2.002, 2.169, 2.468], "least_and_most_Bader_charge": [2.73, 2.75]}, "O": {"least_and_most_Bader_charge": [-1.39, -1.31]}, "Zr": {"ions_by_number_of_neighbours": {"7": 3, "8": 1}, "shortest_mean_longest_bond_Å": [2.012, 2.191, 2.671], "least_and_most_Bader_charge": [2.68, 2.71]}}}, "step": {"wall's_area_in_the_cell_Å2": 37.5, "images'_energies_meV": [0, 25, 155, 207, 97, 82, 229, 330, 221, 52, 0], "share_of_the_step's_dipole_by_formal_charges": [0.0, 0.06, 0.17, 0.37, 0.46, 0.57, 0.68, 0.82, 0.88, 0.94, 1.0], "furthest_move": "O, by 1.40 Å", "field_that_would_tilt_every_image_below_the_start_to_first_order_MV_per_cm": 14.0}}, "in_r²SCAN": {"lattice_Å": {"a": 5.266, "b": 5.051, "c": 5.078}, "change_of_polarisation_as_the_wall_passes_by_Berry_phases_µC_per_cm2": 73.6}, "in_PBEsol": {"lattice_Å": {"a": 5.242, "b": 5.034, "c": 5.056}, "change_of_polarisation_as_the_wall_passes_by_Berry_phases_µC_per_cm2": 77.2}, "band_edges": {"about": "On the k-mesh, with the potentials lined up in the middles of the domains. The twins' steps in the potential leave a field in each domain, which moves the edges too.", "r²SCAN+rVV10": {"gap_of_a_single_domain_eV": 4.595, "gap_of_the_cell_with_walls_eV": 4.189, "shifts_of_its_valence_and_conduction_edges_eV": [0.09, -0.31], "rise_of_an_electron's_potential_energy_from_B_to_A_eV": 0.35}, "HSE06": {"gap_of_a_single_domain_eV": 5.721, "gap_of_the_cell_with_walls_eV": 5.3, "shifts_of_its_valence_and_conduction_edges_eV": [0.11, -0.32], "rise_of_an_electron's_potential_energy_from_B_to_A_eV": 0.38}}, "structure_in_r²SCAN+rVV10": {"about": "The atoms within 5.5 Å of the plane where the domains were joined, in Å.", "cell": [[7.143, 0.0, 0.0], [0.0, 5.251, 0.0], [3.633, -0.216, 53.743]], "atoms": ["Hf 3.171 -0.137 -4.421", "Hf -0.518 0.225 -4.571", "O 1.489 0.755 -5.096", "O 4.728 1.301 -4.607", "O 2.000 3.351 -4.666", "O 5.068 3.940 -4.352", "Zr 1.377 2.878 -2.623", "Zr 4.831 2.474 -2.752", "O 3.095 1.222 -2.655", "O -0.355 1.968 -3.342", "O 3.264 3.901 -2.663", "O 0.169 4.621 -2.868", "Hf -0.189 -0.047 -0.782", "Hf 3.507 -0.207 -0.911", "O 5.157 1.267 -1.010", "O 1.037 1.645 -1.019", "O 5.320 3.939 -1.144", "O 1.556 4.167 -0.889", "Zr 5.247 2.619 0.859", "Zr 1.604 2.474 0.856", "O 6.835 1.067 1.006", "O 2.996 0.766 0.770", "O 6.999 3.699 0.818", "O 3.412 3.301 0.342", "Hf 3.369 0.118 2.761", "Hf 7.026 -0.218 2.644", "O 1.527 1.411 2.752", "O 4.661 1.820 2.606", "O 1.761 4.050 2.494", "O 5.060 4.447 2.124", "Zr 1.703 2.729 4.401", "Zr 5.180 2.420 4.563", "O 3.296 1.149 4.615", "O 6.438 0.665 4.363", "O 3.555 3.785 4.342", "O 6.880 3.294 3.861"]}, "run_times": ["r²SCAN+rVV10 relaxation of the unit cell in our DFT code, with starts or steps proposed by the learned potential PET-MAD, and its Berry phases (12 atoms): 67 s on 8 vCPUs (AMD EPYC).", "r²SCAN+rVV10 relaxations and elastic bands of a clean wall in our DFT code, with starts or steps proposed by the learned potential PET-MAD and a rough term for long-range fields (180 atoms): 10,487 s on 16 vCPUs (Intel Xeon).", "r²SCAN+rVV10 single points in our DFT code, with a search for lower electronic states (180 atoms): 2,269 s on 16 vCPUs (Intel Xeon).", "LDA relaxation of the unit cell in our DFT code, with starts or steps proposed by the learned potential PET-MAD, and its Berry phases (12 atoms): 161 s on 8 vCPUs (Intel Xeon).", "LDA single points in our DFT code, with a search for lower electronic states (180 atoms): 653 s on 16 vCPUs (Intel Xeon).", "HSE06 relaxation of the unit cell in our DFT code, with starts or steps proposed by the learned potential PET-MAD (12 atoms): 289 s on 8 vCPUs (Intel Xeon).", "HSE06 single points in our DFT code, with a search for lower electronic states (180 atoms): 10,929 s on 60 vCPUs (Intel Xeon).", "r²SCAN relaxation of the unit cell in our DFT code, with starts or steps proposed by the learned potential PET-MAD, and its Berry phases (12 atoms): 382 s on 8 vCPUs (Intel Xeon).", "r²SCAN relaxations and elastic bands of a clean wall in our DFT code, with starts or steps proposed by the learned potential PET-MAD and a rough term for long-range fields (180 atoms): 20,774 s on 16 vCPUs (Intel Xeon).", "r²SCAN single points in our DFT code, with a search for lower electronic states (180 atoms): 2,303 s on 16 vCPUs (AMD EPYC).", "PBEsol relaxation of the unit cell in our DFT code, with starts or steps proposed by the learned potential PET-MAD, and its Berry phases (12 atoms): 91 s on 8 vCPUs (AMD EPYC).", "PBEsol relaxations and elastic bands of a clean wall in our DFT code, with starts or steps proposed by the learned potential PET-MAD and a rough term for long-range fields (180 atoms): 7,180 s on 16 vCPUs (AMD EPYC).", "PBEsol single points in our DFT code, with a search for lower electronic states (180 atoms): 835 s on 16 vCPUs (Intel Xeon)."]}